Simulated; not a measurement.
{"formula": "Ga(NO2)(NO3)4", "space_group": "C2", "property": "orbital make-up of the electronic states", "method": {"name": "r²SCAN+rVV10, with Löwdin's projections of the states", "program": "our DFT code", "known_error": "In our tests on 61 crystals, our DFT code and VASP agreed within 0.05 eV on a centre and 1 point on a share nine times in ten, but another choice of orbitals often changes a share by 10 to 60% of itself, and typically moves a centre by 0.1 eV, or by 0.3 for an early metal's d and 0.7 for a metal's p."}, "notes": ["Our DFT code projects the states on free atoms' orbitals, made orthogonal by Löwdin's method, and our own script averages over energy, so counts and shares are approximate.", "A shell's centre is the mean energy of the middle 80% of its filled states, over all its element's atoms, and its marks are the means around their 10% and 90% points. Its count includes its share of the bonds, so a formally empty shell has one too.", "Energies are from the valence-band top, and states are counted down to −12 eV, or −17 for Ga 4s. A shell may have gaps between its marks, so its centre is a mean and needn't be a level. Weight in a distant band can pull a mark far out, and the centre too.", "The shares of the highest filled and the lowest empty state are means over any states that are degenerate with them. Those within 0.3 eV can differ, since a flatter band nearby can outweigh that state.", "The rest of the states lies in shells that aren't named, such as most elements' outer s, or in no orbital, as between the atoms.", "The remaining notes are on the crystal's structure and ground state.", "In a crystal of molecules, the gap in r²SCAN+rVV10 was typically 35 to 45% narrower than by G₀W₀ in our tests."], "caution": "Some of these results are doubtful; see the notes after them.", "structure": {"cell": {"a": 13.038, "b": 5.726, "c": 8.791, "beta": 132.31}, "sites": [["Ga", "2a", 0, -0.0146, 0], ["N", "2b", 0, 0.8546, 0.5], ["N", "4c", 0.1323, 0.7071, 0.9728], ["N", "4c", 0.169, 0.2987, 0.3229], ["O", "2b", 0, 0.0497, 0.5], ["O", "2b", 0, 0.6596, 0.5], ["O", "4c", 0.0478, 0.8709, 0.8418], ["O", "4c", 0.065, 0.3261, 0.2967], ["O", "4c", 0.159, 0.1762, 0.1857], ["O", "4c", 0.1453, 0.7008, 0.1288], ["O", "4c", 0.1898, 0.5804, 0.9424], ["O", "4c", 0.2166, 0.8776, 0.5344]], "relaxed_in": "r²SCAN+rVV10", "starting_structure": "a measured one from the Crystallography Open Database"}, "values": {"filled_shells": {"Ga 4s": {"electrons_per_atom": 0.6, "centre_eV": -7.74, "lower_mark_eV": -10.8, "upper_mark_eV": -4.6}, "Ga 4p": {"electrons_per_atom": 0.9, "centre_eV": -6.63, "lower_mark_eV": -10.1, "upper_mark_eV": -2.2}, "N 2p": {"electrons_per_atom": 1.9, "centre_eV": -8.4, "lower_mark_eV": -11.5, "upper_mark_eV": -6.9}, "O 2p": {"electrons_per_atom": 4.3, "centre_eV": -3.63, "lower_mark_eV": -9.1, "upper_mark_eV": -0.6}}, "shares_within_0.3_eV_of_the_valence_band_top_percent": {"O 2p": 98, "the rest": 1}, "shares_within_0.3_eV_of_the_conduction_band_bottom_percent": {"O 2p": 55, "N 2p": 44, "the rest": 1}, "shares_of_the_highest_filled_state_percent": {"O 2p": 99, "the rest": 1}, "shares_of_the_lowest_empty_state_percent": {"O 2p": 55, "N 2p": 44, "the rest": 1}}, "ground_state": {"method": "r²SCAN+rVV10", "program": "our DFT code", "energy_above_hull_meV_per_atom": 0, "magnetic_order": "none"}, "notes_on_the_results": {"notes": ["What a shell has below the lowest energy that is counted, as in the 2s bands of N, O and F, is left out, so its count can be short. That limit may run through a band here, so the marks and centres of Ga 4p and N 2p may depend on it.", "The remaining notes are on the crystal's structure and ground state.", "Its volume ends 5% smaller than in the measured structure from which it began. The calculation leaves out thermal and zero-point expansion."]}, "run_times": {"this_property": ["Our DFT code, r²SCAN+rVV10 single point with density of states (20 atoms, 5×5×5 k-mesh, 11×11×11 k-mesh for the density of states): 55 s on 16 vCPUs (AMD EPYC)."]}}